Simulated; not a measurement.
{"subject": "Segregation of Cu in place of Rh to the Σ5 (310)[001] symmetric tilt boundary of RhAl (CsCl type)", "series": ["Guests in place of Rh at the Σ5 (310)[001] symmetric tilt boundary of RhAl (CsCl type), in which the guest changes", "Cu in place of Rh at the grain boundaries of RhAl (CsCl type), in which the boundary changes"], "method": "Plane-wave PAW r²SCAN, at a cutoff of 450 eV, with no spin–orbit coupling, zero-point energy or entropy. The periodic cell has 156 sites and one guest for every 0.84 nm² of the boundary, 8.9 Å from its images. Its size is fixed, and its second boundary, whose atoms are held, is 12.7 Å away. The learned potential PET-MAD proposed forms at the boundary from 34 starts. r²SCAN relaxed 4 of those forms, mostly the likeliest to be lowest. The perfect crystal, in a cell of 128 sites, was searched likewise. Throughout, the perfect crystal included, the guest replaces one Rh atom. It may prefer another sort of site, which isn't compared here. A guest beside a vacancy wasn't tried, and a large one may lie lower there. Relaxations ran to 0.015 eV/Å, looser than the program's default, on 5 k-points with a Gaussian smearing of 0.25 eV. Each energy is a single point on 27 k-points, at a smearing of 0.15 eV, with a search for lower electronic states, extrapolated to no smearing. In those the program solves a few k-points and interpolates to the rest, which isn't its default, and the search's trials take a coarser mesh. The other cells' meshes are about as dense. The other methods are such single points on r²SCAN's lowest structures, scaled to their own volume of RhAl: PBEsol (360 eV, lengths × 0.9977) and RPBE (360 eV, lengths × 1.0142). Neighbours are an element's atoms up to 1.25 times as far as its nearest. A Bader charge is left out where the program warned that the basins are ill-defined. A segregation energy is a form's energy less that of the guest's lowest form in the perfect crystal, so a negative one means that the boundary binds it. Whether the guest would dissolve or precipitate isn't tested.", "known_errors": "In our tests on 6 cases in conducting compounds, twice the area moved the lowest segregation energy by 0.03 eV on average (3% of the mean size, and at most 0.05 eV), and the change in the work of separation by 0.02 eV on average (2% of the mean size, and at most 0.03 eV). Harder searches on other potentials found a form over 0.05 eV lower, in the bulk or at the boundary, in 1 of 20 random cases, and on the faces in 1 of 20. The wider cells were of NiAl, RuAl and TiN, the searches were in those, ZrN and TaN, and neither had a silicide or an antisite.", "lab_check": "Too few measurements could be compared to pass or fail our segregation energies in conducting compounds. Against the only one, a loosely measured free energy in NiAl, r²SCAN bound the guest too strongly, by 438% of the measured size.", "clean_boundary": {"method": "r²SCAN", "crystal": "CsCl type", "sigma": 5, "disorientation_deg": 36.87, "energy_J_m2": 1.503, "excess_volume_A": 0.47, "work_of_separation_J_m2": 3.5, "roomiest_hole_radius_A": 2.24, "roomiest_hole_radius_in_the_bulk_A": 1.67, "repeat_in_coincidence_cells": 1, "found_by": "A search of 1,000 trials on interatomic potentials, ranked by the learned PET-MAD, varied the grains' slide, the boundary's number of atoms and its repeat, at the crystal's composition. r²SCAN relaxed the lowest candidates, and this is the lowest of those that ended soundly, or the simplest that ties with it."}, "in_the_perfect_crystal": [{"form": "in place of Rh", "r²SCAN": {"site_without_the_guest": {"neighbours": "8 Al at a mean 2.58 Å and 6 Rh at a mean 2.98 Å", "Voronoi_volume_A3": 13.2}, "guest_to_neighbours_A": {"Al": [2.56, 2.56, 2.56, 2.56, 2.56, 2.56, 2.56, 2.56], "Rh": [2.98, 2.98, 2.98, 2.98, 2.98, 2.98]}, "guest_Voronoi_volume_A3": 13.0, "largest_move_of_the_host_A": 0.02, "guest_Bader_charge_e": -0.9}}], "at_the_boundary": [{"form": "in place of Rh, 1.3 Å from the plane", "such_places_per_nm2": 7.13, "r²SCAN": {"site_without_the_guest": {"neighbours": "6 Al at a mean 2.56 Å and 5 Rh at a mean 2.87 Å", "Voronoi_volume_A3": 14.3}, "guest_to_neighbours_A": {"Al": [2.49, 2.49, 2.55, 2.55, 2.69, 2.69], "Rh": [2.52, 2.82, 2.84, 2.93, 2.93]}, "guest_Voronoi_volume_A3": 14.2, "largest_move_of_the_host_A": 0.08, "guest_Bader_charge_e": -0.68, "segregation_energy_eV": -1.08}}, {"form": "in place of Rh, 2.1 Å from the plane", "such_places_per_nm2": 7.13, "r²SCAN": {"site_without_the_guest": {"neighbours": "8 Al at a mean 2.61 Å and 5 Rh at a mean 2.98 Å", "Voronoi_volume_A3": 13.9}, "guest_to_neighbours_A": {"Al": [2.59, 2.59, 2.59, 2.59, 2.6, 2.6, 2.78, 2.78], "Rh": [2.78, 2.93, 2.93, 2.99, 3.07]}, "guest_Voronoi_volume_A3": 14.2, "largest_move_of_the_host_A": 0.07, "guest_Bader_charge_e": -0.72, "segregation_energy_eV": -0.35}}, {"form": "in place of Rh, on the plane (the roomiest site)", "such_places_per_nm2": 3.56, "r²SCAN": {"site_without_the_guest": {"neighbours": "8 Al at a mean 2.66 Å and 6 Rh at a mean 3.14 Å", "Voronoi_volume_A3": 15.0}, "guest_off_that_site_A": 0.35, "guest_to_neighbours_A": {"Al": [2.63, 2.63, 2.63, 2.63, 2.84, 2.84, 2.85, 2.85], "Rh": [2.93, 2.93, 2.95, 2.95, 3.3, 3.31]}, "guest_Voronoi_volume_A3": 15.6, "largest_move_of_the_host_A": 0.09, "guest_Bader_charge_e": -0.42, "segregation_energy_eV": -0.31}}, {"form": "in place of Rh, 3.1 Å from the plane (the tightest site)", "such_places_per_nm2": 7.13, "r²SCAN": {"site_without_the_guest": {"neighbours": "8 Al at a mean 2.58 Å and 6 Rh at a mean 3.01 Å", "Voronoi_volume_A3": 13.3}, "guest_to_neighbours_A": {"Al": [2.51, 2.51, 2.53, 2.53, 2.59, 2.59, 2.69, 2.69], "Rh": [2.83, 2.87, 2.95, 2.95, 3.06, 3.36]}, "guest_Voronoi_volume_A3": 13.2, "largest_move_of_the_host_A": 0.1, "segregation_energy_eV": -0.19}}], "lowest_form": {"segregation_energy_eV": {"r²SCAN": -1.08, "PBEsol": -1.06, "RPBE": -1.0}, "agreement": "The methods agree on the sign. In r²SCAN, PBEsol and RPBE the boundary binds the guest. They span 0.08 eV, or 7% of the largest."}, "cohesion": {"method": "The cell is parted at a weak cut, though not the weakest, by 13 Å of vacuum, with a dipole correction, and relaxed. The change in the work of separation is the guest's energy on the faces less that in its lowest form at the boundary (Rice and Wang's measure), so a positive one strengthens it and a negative one embrittles it. This is ideal brittle parting, with no plasticity, and it matters only as far as the guest gathers there. r²SCAN relaxed 3 of the potential's forms on the faces.", "lab_check": "Too few measurements could be compared to pass or fail our changes to cohesion in conducting compounds. r²SCAN had the right sign for 0 of 2 guests that mechanical tests find to strengthen NiAl's boundaries, or for 2 of 2 with the guest left where the cut finds it. No other compound was checked.", "with_the_guest_in_its_lowest_form_on_or_just_under_either_face": {"form": "in place of Rh, in the outermost plane of a face that ends in Rh", "r²SCAN": {"site_without_the_guest": {"neighbours": "4 Al at a mean 2.46 Å and 3 Rh at a mean 2.92 Å"}, "guest_to_neighbours_A": {"Al": [2.51, 2.52, 2.52, 2.52], "Rh": [2.92, 2.92, 2.93]}, "largest_move_of_the_host_A": 0.08, "guest_Bader_charge_e": -0.71, "change_in_work_function_eV": 0.38, "segregation_energy_eV": -1.2}, "change_in_work_of_separation_eV_per_guest": {"r²SCAN": -0.11, "PBEsol": -0.24, "RPBE": -0.16}, "at_this_coverage": {"r²SCAN": {"J_m2": -0.02, "percent_of_the_clean_work": -0.6}}, "agreement": "The methods agree on the sign. In r²SCAN, PBEsol and RPBE it lowers the work of this parting, which may not be the easiest. They span 0.13 eV, or 54% of the largest."}, "with_the_guest_left_where_that_cut_finds_it": "the same form"}, "structure": {"about": "The lowest form at the boundary, relaxed in r²SCAN, in Å, from the guest outwards. The boundary is normal to z.", "cell": [[8.936, 0.0, 0.0], [0.0, 9.419, 0.0], [0.0, 0.0, 25.427]], "atoms": "Cu 0.00 0.00 0.00; Al 1.51 0.87 -1.78; Al -1.51 0.87 -1.78; Rh 0.00 -0.04 2.52; Al -1.49 -1.97 -0.62; Al 1.49 -1.97 -0.63; Al -1.48 1.82 1.32; Al 1.48 1.82 1.32; Rh 0.00 2.71 -0.78; Rh 0.00 -1.03 -2.65; Rh 2.93 -0.04 0.00; Rh -2.93 -0.04 0.00; Rh 0.00 -3.09 1.30; Rh -2.97 -0.03 2.58; Rh 2.98 -0.03 2.58; Al -1.48 -1.94 3.23; Al 1.49 -1.94 3.23; Rh 0.00 1.78 -3.65; Rh 2.97 2.75 -0.77; Rh -2.97 2.75 -0.77; Rh 2.97 -1.06 -2.71; Rh -2.97 -1.06 -2.71; Rh 0.00 -3.80 -1.75; Rh 0.00 2.75 3.37; Rh -2.97 -3.06 1.30; Rh 2.98 -3.06 1.30; Al -1.47 0.84 4.33; Al 1.48 0.84 4.33; Al 1.49 3.66 -2.67; Al -1.49 3.66 -2.67; Al -1.49 -0.12 -4.57; Al 1.49 -0.12 -4.57; Al -1.49 4.63 0.00; Al 1.48 4.63 0.00; Al 4.47 0.84 -1.74; Al 1.49 -2.90 -3.64; Al -1.49 -2.90 -3.64; Al -4.47 -1.94 -0.62; Al -4.47 1.79 1.30; Rh 2.98 1.78 -3.66; Rh -2.98 1.78 -3.66; Rh -2.98 -3.82 -1.76; Rh 2.98 -3.82 -1.76; Rh -2.98 2.75 3.38; Rh 2.99 2.75 3.38; Rh 0.00 -1.06 5.30; Al -1.50 4.64 2.61; Al 1.50 4.64 2.61; Rh 0.00 -3.81 4.35; Al -4.46 -1.94 3.24; Rh 0.00 -2.00 -5.54; Rh -2.97 -1.06 5.32; Rh 2.98 -1.06 5.32; Al -4.46 0.84 4.35; Al -1.49 2.72 -5.54; Al 1.49 2.72 -5.54; Al -4.47 3.65 -2.66; Al -4.47 -0.12 -4.57; Al 4.47 4.64 0.00; Al -4.47 -2.91 -3.64; Rh 0.00 4.60 -4.55; Rh 0.00 1.77 6.25; Rh 0.00 0.82 -6.45; Rh -2.98 -3.81 4.36; Rh 2.98 -3.81 4.36; Al -1.49 3.65 5.27; Al 1.49 3.65 5.27; Rh -2.98 -2.01 -5.55; Rh 2.98 -2.01 -5.55; Al -4.46 4.64 2.61; Al -1.49 -2.91 6.25; Al 1.49 -2.91 6.25; Rh -2.98 4.60 -4.56; Rh 2.98 4.60 -4.56; Rh -2.97 1.78 6.25; Rh 2.98 1.78 6.25; Rh -2.98 0.82 -6.46; Rh 2.98 0.82 -6.46; Al -1.49 -0.12 7.17; Al 1.49 -0.12 7.17; Al -4.47 2.72 -5.54; Al -1.49 -1.06 -7.44; Al 1.49 -1.06 -7.44; Al -1.49 -3.91 -6.46; Al 1.49 -3.91 -6.46; Al -4.47 3.66 5.27; Al -4.47 -2.91 6.25; Rh 0.00 3.65 -7.39; Rh 0.00 -2.01 8.15; Al -4.47 -0.12 7.17; Rh 0.00 4.60 7.16; Al -1.49 1.75 -8.36; Al 1.49 1.75 -8.36; Al -1.49 2.72 8.14; Al 1.49 2.71 8.14; Al -4.47 -1.06 -7.44; Rh -2.98 3.65 -7.39; Rh 2.98 3.65 -7.39; Al -4.47 -3.91 -6.46; Rh 0.00 -3.01 -8.35; Rh -2.98 -2.01 8.15; Rh 2.98 -2.01 8.15; Rh -2.98 4.60 7.16; Rh 2.98 4.60 7.16; Rh 0.00 0.81 9.05; Rh 0.00 -0.16 -9.33; Rh -2.98 -3.01 -8.35; Rh 2.98 -3.01 -8.35; Rh -2.98 0.81 9.05; Rh 2.98 0.81 9.05; Al -4.47 1.75 -8.36; Al -4.47 2.71 8.13; Rh -2.98 -0.16 -9.34; Rh 2.98 -0.16 -9.33; Al -1.49 -3.92 9.06; Al 1.49 -3.92 9.06; Al -1.49 -1.06 10.04; Al 1.49 -1.06 10.04; Al -1.49 -2.05 -10.11; Al 1.49 -2.05 -10.11; Rh 0.00 2.62 -10.12; Al -1.49 4.54 -9.48; Al 1.49 4.54 -9.48; Rh 0.00 3.65 9.99; Al -4.47 -3.92 9.06; Rh -2.98 2.62 -10.12; Rh 2.98 2.62 -10.12; Al -4.47 -1.06 10.04; Rh -2.98 3.65 9.99; Rh 2.98 3.65 9.99; Al -1.49 1.75 10.95; Al 1.49 1.75 10.95; Al -4.47 -2.05 -10.11; Rh 0.00 -3.01 10.95; Al -4.47 4.54 -9.48; Al -1.49 0.80 -11.41; Al 1.49 0.80 -11.41; Rh -2.98 -3.01 10.95; Rh 2.98 -3.01 10.95; Rh 0.00 -0.16 11.93; Al -4.47 1.75 10.95; Rh 0.00 -3.76 -11.41; Al -4.47 0.80 -11.41; Rh -2.98 -0.16 11.93; Rh 2.98 -0.16 11.93; Rh -2.98 -3.76 -11.41; Rh 2.98 -3.76 -11.41; Al -1.49 -2.05 12.71; Al 1.49 -2.05 12.71; Rh 0.00 2.62 -12.71; Al -1.49 4.54 12.08; Al 1.49 4.54 12.08; Rh -2.98 2.62 -12.71; Rh 2.98 2.62 -12.71; Al -4.47 -2.05 12.71; Al -4.47 4.54 12.08"}, "run_times": ["relaxations with the learned potential PET-MAD, which propose the guest's sites, 3 runs (128 to 156 atoms): 53 to 148 s each on 16 vCPUs (AMD EPYC, Intel Xeon).", "r²SCAN relaxation, 8 runs (128 to 156 atoms): 104 to 278 s each on 8 vCPUs (AMD EPYC).", "r²SCAN single point, with a search for lower electronic states, in the DFT code, 2 runs (128 to 156 atoms): 32 to 73 s each on one H100.", "r²SCAN single point, with a search for lower electronic states, in the DFT code, 6 runs (128 to 156 atoms): 276 to 1,532 s each on 16 vCPUs (AMD EPYC, Intel Xeon).", "PBEsol stresses of the perfect crystal, for its lattice, in the DFT code (2 atoms): 10 s on 16 vCPUs (AMD EPYC).", "PBEsol single point, with a search for lower electronic states, in the DFT code, 2 runs (128 to 156 atoms): 73 to 222 s each on 16 vCPUs (AMD EPYC).", "PBEsol single point, with a search for lower electronic states, in the DFT code, 2 runs (128 to 156 atoms): 21 to 35 s each on one H100.", "RPBE stresses of the perfect crystal, for its lattice, in the DFT code (2 atoms): 8 s on 16 vCPUs (AMD EPYC).", "RPBE single point, with a search for lower electronic states, in the DFT code, 2 runs (128 to 156 atoms): 61 to 375 s each on 16 vCPUs (AMD EPYC).", "RPBE single point, with a search for lower electronic states, in the DFT code, 3 runs (128 to 156 atoms): 17 to 36 s each on one H200.", "PBEsol single point, with a search for lower electronic states, in the DFT code, 2 runs (156 atoms): 23 to 37 s each on one H200.", "r²SCAN relaxation (156 atoms): 18 s on one H200.", "r²SCAN relaxation, 4 runs (156 atoms): 180 to 302 s each on 16 vCPUs (AMD EPYC, Intel Xeon).", "r²SCAN single point, with a search for lower electronic states, in the DFT code (156 atoms): 58 s on one H200.", "r²SCAN single point, with a search for lower electronic states, in the DFT code, in which at least one calculation stopped for want of memory (156 atoms): 726 s on 16 vCPUs (AMD EPYC).", "RPBE single point, with a search for lower electronic states, in the DFT code (156 atoms): 36 s on one H100."]}